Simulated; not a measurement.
{"formula": "Sr2MnTeO6", "space_group": "I4/m", "property": "surface energy and band edges", "of": {"face": "(0 0 1)", "terminations": ["MnTeO4, with O at 1.93 Å beneath it as cut", "O, with 2 Sr at 0.10 Å beneath it as cut"]}, "method": {"name": "r²SCAN+U (U = 1.7 eV on Mn) on a slab", "program": "dft"}, "notes": ["The cut breaks 25.1 Sr–O (2.61 to 3.12 Å), 3.1 Mn–O (2.14 Å) and 3.1 Te–O (1.93 Å) bonds per nm², for the two new faces together.", "The slab's two sides differ, so its energy and stress are their means, and any pair of numbers is in the order of the terminations.", "With a U, the d or f electrons at a face may have several states, and no other was sought.", "The slab is bare and stoichiometric. A learned potential (PET-OMat) chose its cut.", "The values leave out spin–orbit coupling.", "The remaining notes are on the crystal's structure and ground state.", "In our tests on oxides of divalent Mn or Ni, the gap in r²SCAN with a U was mostly too narrow, by up to 1.8 eV.", "r²SCAN+U can choose the wrong magnetic order, or give one to a crystal that really has none."], "caution": "Some of these results are doubtful; see the notes after them.", "values": {"mean_surface_energy_J_per_m2": null, "ionisation_energy_eV": null, "electron_affinity_eV": null}, "structure": {"cell": {"a": 5.651, "c": 8.146}, "sites": [["Sr", "4d", 0, 0.5, 0.25], ["Mn", "2a", 0, 0, 0], ["Te", "2b", 0, 0, 0.5], ["O", "4e", 0, 0, 0.2627], ["O", "8h", 0.2168, 0.3093, 0]], "relaxed_in": "r²SCAN+U (U = 1.7 eV on Mn)", "starting_structure": "a calculated one from the Open Quantum Materials Database", "slab": {"atoms": 60, "thickness_A": 24.4, "surface_cell": {"a": 5.65, "b": 5.65, "gamma": 90.0}}}, "ground_state": {"method": "r²SCAN+U", "program": "dft", "energy_above_hull_meV_per_atom": 0, "magnetic_order": "antiferromagnetic"}, "notes_on_the_results": {"notes": ["As cut, the slab has an electric field inside, from a polar cut or from charge that passes between its sides, and it wasn't relaxed. Another termination of this face needn't have one. Such a field tilts a slab's levels, and makes its energy depend on its thickness. So its figures are unreliable, and none is given as a value."], "on_the_method": {"known_error": "None applies, since it gives no value."}}, "run_times": {"this_property": ["The learned potential PET-OMat, first guess at the structure, which DFT may not use (20 atoms): 10 s on 4 vCPUs (AMD EPYC).", "The learned potential PET-OMat, screening and relaxations of candidate slabs, 4 runs: from 3.2 min (at most 96 atoms, 1 face) to 14 min (at most 200 atoms, 7 faces) on 16 vCPUs (AMD EPYC), summing to 26 min.", "r²SCAN+U relaxation in a fixed cell, 8 runs (spin-polarised, cell with vacuum): from 70 s (60 atoms, 6 k-points, 6 steps) to 9.0 min (160 atoms, 6 k-points, 7 steps) on 16 vCPUs, summing to 29 min.", "r²SCAN+U single point, 17 runs (spin-polarised): from 19 s (40 atoms, 80 k-points) to 7.5 min (160 atoms, 9 k-points, cell with vacuum) on 16 vCPUs, summing to 40 min.", "r²SCAN+U single point, 3 runs (20 atoms, spin-polarised): from 17 s (48 k-points) to 33 s (60 k-points) on 4 vCPUs (AMD EPYC), summing to 79 s.", "r²SCAN+U single point with band energies, 4 runs (spin-polarised, cell with vacuum): from 7.2 min (100 atoms, 12 k-points, bands at 22 k-points) to 14 min (160 atoms, 9 k-points, bands at 14 k-points) on 16 vCPUs (AMD EPYC), summing to 42 min.", "r²SCAN+U single point with band energies (20 atoms, 32 k-points, bands at 1 k-point, spin-polarised): 18 s on 4 vCPUs (AMD EPYC).", "HSE06 single point (20 atoms, 32 k-points, spin-polarised): 24 s on 16 vCPUs (AMD EPYC).", "HSE06 single point, 4 runs (spin-polarised, cell with vacuum): from 4.0 min (60 atoms, 6 k-points) to 15 min (80 atoms, 9 k-points) on 16 vCPUs, summing to 41 min.", "Together these used 48 vCPU-hours.", "These runs were for 5 cuts of its faces together."]}}